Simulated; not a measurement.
{"formula": "Sc2ZnGe2", "space_group": "P4/mbm", "property": "optical response and colour of a metal", "method": {"name": "r²SCAN", "program": "dft", "known_error": "In our tests on 21 metals, its reflectance near 633 nm missed the measured one by 4 percentage points in the median, but by 19 to 28 in copper, TiN and AuAl₂, and in an earlier test by 38 in VN."}, "notes": ["The spectrum is that of independent particles, without local fields or spin–orbit coupling. The free electrons' damping isn't calculated, but taken as 0.1 eV. The transitions between bands are smeared by 0.1 eV, and their lifetimes, which would smooth peaks and dips, are left out.", "A reflectance is a flat surface's at normal incidence, and the colour is that of its mirror reflection in daylight. They and ε are means over polarisations. The film is free-standing and has that mean ε, and the sunlight is AM1.5G. The sphere is far smaller than the wavelength, and a value for a range is a mean over photon energy. The dip is the lowest clear local minimum from 390 to 750 nm, and its place is only rough.", "The lowest plasmon is taken as the first energy at which ε₁ rises through zero with an ε₂ under 2, or under 5 if that zero is sharp. The strongest peak of energy loss can lie far higher. Over 8 eV ε₁ often grazes zero, so the plasmon can be many eV wide, and another zero could have counted. Its energy hasn't been tested against measurement."], "values": {"unscreened_plasma_energy_of_free_electrons_eV": 3.12, "least_unscreened_plasma_energy_over_polarisations_eV": 3.06, "polarisation_of_plasmon_and_onset": "none, as they are those of the mean ε", "lowest_plasmon_eV": 15.91, "interband_onset_eV": null, "reflectance_percent": {"450 nm": 52, "550 nm": 48, "633 nm": 47, "650 nm": 47}, "permittivity_at_633_nm": {"ε1": 8.6, "ε2": 18}, "dip_in_reflectance": {"wavelength_nm": 740, "reflectance_percent": 47}, "interband_ε2": {"0.5 eV": 35, "0.75 eV": 29, "1 eV": 27, "1.25 eV": 21, "1.5 eV": 18, "2 eV": 18, "3 eV": 18, "5 eV": 9.9}, "colour_CIELAB": {"L*": 75, "a*": 0, "b*": -3, "C*": 3}, "sunlight_absorbed_by_an_opaque_piece_percent": 49, "daylight_through_a_10_nm_film_percent": 22, "width_of_hyperbolic_range_eV": 0.0, "absorption_of_a_small_sphere_in_water_um2_per_um3": {"400 to 700 nm": 11, "700 to 1350 nm": 5.6}, "mean_interband_ε2_from_800_to_2500_nm": 25}, "structure": {"cell": {"a": 6.717, "c": 4.011}, "sites": [["Sc", "4g", 0.1758, 0.6758, 0], ["Zn", "2b", 0, 0, 0.5], ["Ge", "4h", 0.3708, 0.8708, 0.5]], "relaxed_in": "r²SCAN", "starting_structure": "a calculated one, made by putting other elements into a structure from the Materials Project or the Crystallography Open Database and relaxing it with the learned potential PET-OMat"}, "ground_state": {"method": "r²SCAN", "program": "dft", "energy_above_hull_meV_per_atom": 19, "magnetic_order": "none"}, "notes_on_the_results": {"notes": ["The free electrons' plasma energy is 3.12 eV (3.2 across c and 3.1 along c). The mean ε₁ first rises through zero at 0.67 eV, but with an ε₂ of 33 that is too damped to count as a plasmon. The lowest zero that is sharp, or has little loss, is the plasmon at 15.91 eV.", "The mean ε₂ of the transitions between bands is already over 1 at 0.3 eV, the lowest energy that is looked at, so no onset is given. A clear window, in which it stays under 1 just above the plasmon, is looked for only where the plasmon lies under 5 eV.", "At 633 nm, depending on the polarisation, it reflects 49% across c and 44% along c, a contrast of 5 points.", "The absorption of a small sphere of it in water has no strong, clear peak between 0.5 and 5 eV, but rises to 52 μm² per μm³ by 5 eV. The sphere's plasmon needs ε₁ near −3.5 and a small ε₂.", "From 2.68 eV to 3.54 eV, ε₁ is negative for one polarisation and positive for another, and that is the widest of several such stretches. But to count as hyperbolic it has to be larger in size than ε₂ in both, and no such range is 0.05 eV wide. Within that stretch it comes nearest at 3.46 eV, where ε is −1.0 + 14i across c and 0.80 + 12i along c."]}, "run_times": {"this_property": ["r²SCAN single point with independent-particle optics (10 atoms, 350 k-points, 175-point k-mesh for the optics, 138 bands, k·p interpolation between the k-points): 64 s on 4 vCPUs (AMD EPYC)."]}}